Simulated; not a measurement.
{"material": "amorphous SiO₂/largely crystalline HfO₂ with an oxide layer of 50% Gd and 50% Tm", "family": "dipole layers between amorphous silica and largely crystalline hafnia", "design": {"dopant": "Tm", "codopant": "Gd", "share": 50}, "added_cations_1e14_per_cm2": {"Gd": 3.63, "Tm": 3.63}, "method": "Learned potentials made this structure. NEP89 quenched the two films, and PET-MAD relaxed them, and then, with every mass set to 25 u, melted the middle of the stack at 5000 K, held it at 3200 K for 4.5 ps, cooled it to 1400 K in 9 ps and then to 100 K, and relaxed it. r²SCAN in VASP at 420 eV (PAW, Γ point, dipole correction) then relaxed it for up to 12 steps, towards 0.12 eV/Å. Atoms tagged 0 stayed where the potentials put them, and those tagged 2 moved as one body. A threshold shift is the vacuum step of a blank, which is the same stack with a layer of HfO₂, less this stack's. The learned potential is poor for open 4f shells, so it melted Y in place of Gd, and only the DFT relaxation tells the two apart. There Gd is trivalent, with its 4f electrons held in the core, so their levels are left out of the gap. The learned potential is poor for open 4f shells, so it melted Lu in place of Tm, and only the DFT relaxation tells the two apart. There Tm is trivalent, with its 4f electrons held in the core, so their levels are left out of the gap. Our DFT code has no PAW file of Eu, Gd or Yb with 4f in the core, so VASP calculated these cells. The undoped ones are our DFT code's.", "check_against_measurements": "This method missed its check: for six elements, differences between mean shifts were 0.32 V off, where 0.25 was allowed and predicting no change gives 0.44. That supports a large change's direction, and not its size. The other quantities are unchecked. Measured with Gd alone, in other stacks: about −0.35 V from a cap of unknown dose, though +0.11 V without the gate's silicon overlayer (Caraveo-Frescas et al., Applied Physics Letters, 2012). No measured shift was compared for Tm.", "limits": "There is no silicon channel, gate metal or fixed charge, and the layer was put at the interface by hand. The potentials have no explicit long-range electrostatics. PET-MAD's energies favour large dipoles more than r²SCAN's do, so it probably exaggerates differences between layers. The slab's free faces can set its gap. The melt's height is fixed by an assumed volume for each oxide, which the added thickness mostly repeats.", "note": "This is one small glass. Its step scatters from glass to glass by 0.6 to 1.2 V, depending on the layer, so only the mean of many is a prediction. A state's shares are of its weight inside VASP's PAW spheres, and another division would give other shares.", "caution": "Some of these results are doubtful; see the notes after them.", "zero_of_the_shifts": "The blank only adds HfO₂ to HfO₂, which should shift nothing, yet its vacuum step lies 0.26 ± 0.05 V from that of the stack with no layer, for an unknown cause. So the zero of these shifts is unsure by about that much, and those from the blank were mostly more negative than the measured ones.", "threshold_shift_of_all_cells_V": {"mean": -0.281, "standard_error": 0.082, "cells": 128, "mean_from_the_stack_with_no_layer": -0.016}, "r2SCAN": {"vacuum_step_hafnia_less_silica_eV": -0.658, "slab_gap_eV": 3.837, "highest_filled_state_shares": {"O": 0.89, "Si": 0.0, "Hf": 0.04, "Gd": 0.05, "Tm": 0.03}, "lowest_empty_state_shares": {"O": 0.14, "Si": 0.0, "Hf": 0.79, "Gd": 0.0, "Tm": 0.07}, "threshold_shift_V": -1.183, "largest_force_left_eV_per_angstrom": 0.105, "dopants": {"Gd": {"effective_coordination_number": 4.86, "oxygen_bond_angstrom": 2.264, "share_of_its_oxygens_on_Si": 0.76, "share_of_its_oxygens_on_Hf": 0.35}, "Tm": {"effective_coordination_number": 4.94, "oxygen_bond_angstrom": 2.193, "share_of_its_oxygens_on_Si": 0.21, "share_of_its_oxygens_on_Hf": 0.84}}, "Si_O_Si_bridges": 41, "oxygens_on_one_Si": 14, "O_O_bonds": 0}, "structure_from_the_learned_potentials": {"cell_angstrom": [10.5, 10.5, 30.0], "elements": "O Si O Si O O Si Si O Si O Si O O O O Si O O O O Si Si O O O Si O O O O O Si O O O O Si O O O O Si O O Si Si Si O O O Si O O Si O O O O O O Si Si O O O O O Si Si Si Si O Hf O O Hf O O O Hf Hf O O O Hf O Hf O Hf O O Hf O O O O Hf O O O O O Hf Hf O O Hf Hf O O Hf Hf O Hf O O Hf O O O O O O O O Hf O Hf O Hf O O O O O O Hf O O O Hf Hf Hf Gd Tm O Tm O Tm O Gd O O O O Gd Gd O Tm O O O O", "tags": "00111000011111000101011110011001010101110110101111110011011000000000001111222222211212111121222212111111212122222222212111122221112212121111211111111111111111111111", "positions_angstrom": [[10.264, 2.8, 5.727], [2.263, 7.018, 7.272], [10.108, 9.323, 15.646], [10.05, 8.57, 14.244], [7.14, 6.169, 12.796], [3.798, 2.827, 8.516], [10.419, 5.594, 7.767], [8.931, 3.667, 6.236], [3.517, 6.931, 6.268], [7.94, 6.122, 14.301], [6.084, 2.078, 9.818], [4.495, 2.537, 9.955], [8.291, 4.122, 11.843], [6.526, 10.014, 11.031], [2.628, 7.058, 8.852], [5.298, 7.05, 8.092], [6.586, 6.3, 8.685], [9.581, 9.697, 13.129], [7.691, 7.498, 8.75], [8.927, 6.517, 10.875], [1.378, 5.684, 7.088], [10.39, 0.549, 12.81], [5.796, 0.007, 14.669], [9.257, 2.432, 10.226], [0.495, 0.419, 11.257], [4.754, 1.205, 6.575], [3.985, 2.627, 6.912], [0.498, 3.773, 11.859], [1.031, 4.339, 15.272], [5.816, 10.239, 8.546], [1.142, 0.468, 6.357], [6.69, 6.385, 15.291], [9.658, 3.0, 8.797], [4.146, 0.915, 10.453], [2.437, 2.69, 6.364], [4.032, 3.665, 10.944], [10.167, 6.987, 8.544], [7.721, 5.559, 11.386], [4.694, 0.142, 15.833], [8.898, 7.412, 14.174], [7.506, 3.908, 5.45], [1.959, 8.92, 10.783], [5.787, 0.45, 10.004], [3.308, 9.922, 7.667], [5.97, 4.126, 19.184], [5.055, 7.336, 6.505], [0.6, 9.652, 10.248], [9.081, 7.512, 9.604], [6.582, 5.652, 10.213], [2.342, 6.636, 11.578], [9.676, 8.884, 10.21], [2.377, 7.376, 13.141], [1.452, 8.335, 6.764], [1.031, 9.946, 8.764], [2.924, 7.629, 10.354], [3.414, 8.61, 13.098], [5.306, 8.948, 6.282], [4.447, 7.943, 10.638], [0.93, 7.884, 13.666], [5.923, 6.235, 5.64], [10.247, 4.506, 8.949], [1.723, 9.815, 7.342], [6.281, 4.722, 6.211], [6.855, 5.044, 7.7], [4.933, 3.802, 6.283], [8.547, 2.899, 7.619], [9.44, 5.187, 6.546], [0.447, 2.175, 8.212], [0.943, 2.064, 6.643], [4.836, 10.209, 7.24], [6.179, 7.805, 15.898], [9.57, 3.11, 11.68], [9.872, 10.227, 18.538], [10.169, 4.949, 16.702], [0.577, 6.297, 24.487], [0.571, 8.739, 24.548], [9.326, 2.351, 24.126], [2.322, 6.346, 22.528], [4.072, 6.296, 24.485], [2.323, 1.099, 22.544], [2.322, 7.592, 24.117], [5.828, 5.614, 20.473], [7.754, 5.134, 20.906], [9.323, 9.071, 22.735], [7.51, 10.142, 20.856], [5.825, 2.351, 24.126], [8.916, 5.262, 18.553], [5.737, 0.437, 20.013], [1.301, 4.946, 17.872], [2.361, 5.12, 19.618], [5.82, 6.35, 22.528], [3.499, 3.681, 15.868], [0.576, 4.933, 23.01], [2.323, 3.817, 22.729], [7.574, 8.739, 24.55], [0.574, 3.495, 24.545], [0.192, 2.03, 19.886], [9.323, 7.595, 24.119], [7.716, 1.763, 19.54], [3.982, 5.108, 20.924], [10.437, 1.848, 15.51], [1.247, 0.666, 13.668], [4.848, 1.508, 18.494], [2.136, 1.544, 20.491], [4.073, 10.185, 23.026], [0.637, 10.131, 20.924], [9.326, 6.347, 22.531], [3.663, 0.116, 17.488], [7.575, 10.187, 23.029], [5.825, 3.821, 22.731], [7.575, 1.053, 24.503], [2.324, 2.348, 24.126], [0.573, 10.185, 23.027], [9.327, 3.817, 22.727], [7.577, 4.933, 23.008], [0.577, 1.052, 24.503], [4.072, 8.737, 24.547], [9.266, 0.626, 20.325], [4.075, 1.051, 24.502], [5.858, 7.18, 19.432], [4.979, 9.528, 18.778], [10.239, 6.829, 16.57], [3.807, 5.552, 18.101], [5.825, 9.075, 22.739], [7.577, 3.496, 24.541], [5.824, 1.103, 22.544], [5.823, 7.593, 24.117], [2.862, 6.05, 13.937], [9.484, 6.084, 20.298], [4.68, 7.506, 16.443], [4.073, 4.933, 23.01], [2.322, 9.072, 22.736], [9.363, 3.034, 17.342], [9.324, 1.098, 22.545], [0.598, 5.104, 20.759], [7.572, 6.298, 24.481], [3.978, 0.335, 20.916], [1.326, 8.895, 19.38], [2.064, 0.35, 18.923], [7.186, 8.388, 16.974], [4.073, 3.494, 24.542], [1.83, 2.455, 15.001], [4.212, 7.614, 18.409], [7.773, 3.499, 18.541], [3.082, 0.398, 12.475], [2.697, 5.528, 16.066], [8.68, 4.786, 14.86], [9.209, 8.473, 17.315], [5.092, 0.149, 13.213], [0.357, 1.424, 17.602], [2.58, 8.82, 17.669], [5.622, 8.563, 12.321], [6.776, 3.228, 16.859], [2.793, 3.146, 19.578], [6.147, 8.84, 14.591], [7.1, 0.875, 14.881], [2.518, 4.362, 12.268], [8.373, 2.513, 15.252], [2.315, 1.408, 16.642], [4.728, 3.429, 17.577], [9.406, 1.889, 12.811], [10.147, 7.748, 19.393], [2.559, 7.34, 19.735], [2.923, 2.498, 13.307]]}, "structure_after_r2SCAN": {"cell_angstrom": [10.5, 10.5, 30.0], "elements": "O Si O Si O O Si Si O Si O Si O O O O Si O O O O Si Si O O O Si O O O O O Si O O O O Si O O O O Si O O Si Si Si O O O Si O O Si O O O O O O Si Si O O O O O Si Si Si Si O Hf O O Hf O O O Hf Hf O O O Hf O Hf O Hf O O Hf O O O O Hf O O O O O Hf Hf O O Hf Hf O O Hf Hf O Hf O O Hf O O O O O O O O Hf O Hf O Hf O O O O O O Hf O O O Hf Hf Hf Gd Tm O Tm O Tm O Gd O O O O Gd Gd O Tm O O O O", "tags": "00111000011111000101011110011001010101110110101111110011011000000000001111222222211212111121222212111111212122222222212111122221112212121111211111111111111111111111", "positions_angstrom": [[10.264, 2.8, 5.727], [2.263, 7.018, 7.272], [9.872, 9.164, 15.723], [9.84, 8.479, 14.278], [7.015, 6.106, 12.758], [3.798, 2.827, 8.516], [10.419, 5.594, 7.767], [8.931, 3.667, 6.236], [3.517, 6.931, 6.268], [7.725, 6.016, 14.303], [6.033, 2.053, 9.876], [4.438, 2.502, 9.976], [8.196, 4.068, 11.811], [6.418, 9.969, 11.069], [2.628, 7.058, 8.852], [5.298, 7.05, 8.092], [6.586, 6.3, 8.685], [9.393, 9.635, 13.175], [7.691, 7.498, 8.75], [8.876, 6.476, 10.874], [1.378, 5.684, 7.088], [10.242, 0.463, 12.842], [5.507, -0.167, 14.793], [9.219, 2.391, 10.197], [0.42, 0.352, 11.305], [4.754, 1.205, 6.575], [3.985, 2.627, 6.912], [0.38, 3.699, 11.883], [0.753, 4.202, 15.294], [5.816, 10.239, 8.546], [1.142, 0.468, 6.357], [6.401, 6.228, 15.207], [9.658, 3.0, 8.797], [4.08, 0.87, 10.423], [2.437, 2.69, 6.364], [3.935, 3.585, 10.998], [10.167, 6.987, 8.544], [7.656, 5.518, 11.373], [4.35, 0.026, 15.894], [8.664, 7.335, 14.21], [7.506, 3.908, 5.45], [1.911, 8.897, 10.776], [5.728, 0.42, 10.024], [3.308, 9.922, 7.667], [5.599, 3.869, 19.127], [5.055, 7.336, 6.505], [0.562, 9.636, 10.238], [9.071, 7.483, 9.612], [6.534, 5.637, 10.193], [2.19, 6.606, 11.586], [9.646, 8.861, 10.208], [2.185, 7.329, 13.164], [1.452, 8.335, 6.764], [1.031, 9.946, 8.764], [2.846, 7.578, 10.386], [3.235, 8.546, 13.131], [5.306, 8.948, 6.282], [4.372, 7.854, 10.691], [0.714, 7.811, 13.664], [5.923, 6.235, 5.64], [10.247, 4.506, 8.949], [1.723, 9.815, 7.342], [6.281, 4.722, 6.211], [6.855, 5.044, 7.7], [4.933, 3.802, 6.283], [8.547, 2.899, 7.619], [9.44, 5.187, 6.546], [0.447, 2.175, 8.212], [0.943, 2.064, 6.643], [4.836, 10.209, 7.24], [5.808, 7.551, 15.939], [9.458, 3.036, 11.68], [9.486, 9.954, 18.534], [9.85, 4.705, 16.727], [0.158, 5.9, 24.444], [0.153, 8.342, 24.505], [8.908, 1.954, 24.082], [1.904, 5.95, 22.485], [3.654, 5.899, 24.442], [1.905, 0.702, 22.501], [1.904, 7.196, 24.074], [5.419, 5.306, 20.447], [7.344, 4.798, 20.869], [8.904, 8.674, 22.692], [7.115, 9.813, 20.831], [5.407, 1.954, 24.083], [8.539, 4.983, 18.537], [5.332, 0.124, 20.055], [0.948, 4.776, 17.902], [1.966, 4.847, 19.661], [5.402, 5.954, 22.484], [3.205, 3.584, 15.844], [0.157, 4.537, 22.967], [1.905, 3.42, 22.686], [7.156, 8.342, 24.507], [0.155, 3.099, 24.502], [-0.199, 1.706, 19.916], [8.905, 7.198, 24.075], [7.34, 1.499, 19.57], [3.596, 4.745, 20.912], [10.191, 1.737, 15.494], [1.08, 0.55, 13.731], [4.448, 1.234, 18.594], [1.72, 1.24, 20.485], [3.655, 9.789, 22.983], [0.236, 9.791, 20.896], [8.908, 5.95, 22.488], [3.291, -0.123, 17.537], [7.156, 9.79, 22.985], [5.407, 3.425, 22.688], [7.156, 0.657, 24.46], [1.906, 1.952, 24.083], [0.155, 9.789, 22.984], [8.909, 3.42, 22.684], [7.158, 4.536, 22.964], [0.158, 0.655, 24.46], [3.653, 8.34, 24.503], [8.854, 0.331, 20.306], [3.656, 0.654, 24.459], [5.424, 6.943, 19.53], [4.61, 9.261, 18.745], [9.873, 6.572, 16.551], [3.434, 5.308, 18.176], [5.406, 8.678, 22.696], [7.159, 3.099, 24.498], [5.406, 0.706, 22.501], [5.404, 7.196, 24.074], [2.636, 6.005, 13.981], [9.071, 5.787, 20.287], [4.319, 7.172, 16.474], [3.655, 4.536, 22.966], [1.904, 8.675, 22.692], [9.02, 2.774, 17.364], [8.906, 0.701, 22.502], [0.169, 4.79, 20.736], [7.153, 5.902, 24.438], [3.555, -0.061, 20.897], [0.931, 8.61, 19.359], [1.663, 0.071, 18.899], [6.8, 8.088, 17.054], [3.654, 3.097, 24.499], [1.596, 2.35, 15.051], [3.826, 7.36, 18.459], [7.399, 3.224, 18.541], [2.935, 0.328, 12.475], [2.399, 5.436, 16.111], [8.41, 4.649, 14.846], [8.848, 8.207, 17.315], [4.94, 0.058, 13.286], [0.011, 1.138, 17.561], [2.233, 8.553, 17.666], [5.545, 8.478, 12.369], [6.419, 2.952, 16.861], [2.333, 2.862, 19.574], [5.765, 8.665, 14.71], [6.878, 0.582, 15.056], [2.403, 4.294, 12.34], [8.062, 2.334, 15.257], [2.051, 1.307, 16.715], [4.328, 3.131, 17.592], [9.254, 1.797, 12.777], [9.767, 7.44, 19.383], [2.174, 7.093, 19.76], [2.715, 2.403, 13.364]]}, "notes_on_the_results": {"known_limit": "Where our DFT code holds a lanthanide's 4f shell in the core, it uses pslibrary's PAW files with an added f projector. That projector was set by agreement with VASP, so a repeat in VASP isn't wholly independent. "}, "run_times": ["melt and quench of 2 cells with the learned potential PET-MAD, 64 runs (164 atoms): 3,252 to 5,712 s each on 4 vCPUs (AMD EPYC, Intel Xeon).", "r²SCAN relaxation in VASP, 128 runs (164 atoms): 1,380 to 11,804 s each on 16 vCPUs (AMD EPYC, Intel Xeon).", "HSE06 single point in VASP, 4 runs (164 atoms): 1,364 to 2,276 s each on 16 vCPUs (AMD EPYC)."]}